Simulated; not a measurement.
{"formula": "SrCoIrO6", "space_group": "P312", "property": "band gap", "method": {"name": "HSE06, without phonons or spin–orbit coupling", "program": "dft", "known_error": "In our one test on a magnet of a 4d or 5d metal HSE06's gap was about 2 eV wider than the measured one, and in 44 magnetic insulators of 3d metals it missed by 0.7 eV on average."}, "notes": ["Those differ slightly, which adds to the error of any difference between the runs, and can by itself fail a check.", "Whether the gap is direct is judged in the zone of the magnetic cell, which is twice as large as the crystal's primitive cell and folds its bands.", "If this gap lies between the filled and the empty d levels of Co, HSE06 may overstate it, since in pyrite it sets such levels over 1 eV farther apart than GW does (Zhang and Jiang, 2021, Front. Chem. 9, 747972).", "HSE06 with spin–orbit coupling isn't set up here for magnets.", "Spin–orbit coupling, which is left out, may change this gap.", "An atomic sphere holds only a third to three quarters of a 4d or 5d ion's spin.", "The remaining notes are on the crystal's structure and ground state.", "The magnetic orders were compared without spin–orbit coupling, which is strong on Ir, and can change which is lowest.", "r²SCAN+U can choose the wrong magnetic order, or give one to a crystal that really has none."], "caution": "Some of these results are doubtful; see the notes after them.", "structure": {"cell": {"a": 5.039, "c": 5.351}, "sites": [["Sr", "1a", 0, 0, 0], ["Co", "1d", "1/3", "2/3", 0.5], ["Ir", "1f", "2/3", "1/3", 0.5], ["O", "6l", 0.0029, 0.3814, 0.6954]], "relaxed_in": "r²SCAN+U (U = 2.3 eV on Co)", "starting_structure": "a calculated one from the Alexandria database"}, "values": {"band_gap_eV": 0.88, "gap_type": "indirect", "least_direct_gap_eV": 0.96, "band_gap_with_spin_orbit_eV": null, "sizes_of_the_largest_moments_within_atomic_spheres_μB": {"Ir": 0.71, "O": 0.22}}, "ground_state": {"method": "r²SCAN+U", "program": "dft", "energy_above_hull_meV_per_atom": 26, "band_gap_eV": 0.0, "band_gap_with_spin_orbit_eV": 0.0, "magnetic_order": "antiferromagnetic"}, "notes_on_the_results": {"notes": ["HSE06 can hold up moments and open a false gap in a compound of a 4d or 5d metal that is really a metal, as many ruthenates and molybdates are.", "The structure was relaxed as a metal's, since r²SCAN+U leaves it no gap.", "The remaining notes are on the crystal's structure and ground state.", "In its magnetic order, a distortion strains the crystal by up to 1.2% and shifts atoms by up to 0.03 Å, which is averaged out in the structure that is given.", "The crystal comes out as a metal with its U, which suits insulators: a U favours moments, and an order of charges or orbitals that would open a gap can be missed.", "Spin–orbit coupling takes the ground state's density of states at the Fermi level from 0.25 to 0.32 per eV per atom."]}, "run_times": {"this_property": ["HSE06 single point with band energies, 2 runs (18 atoms, 75 k-points, spin-polarised): 2.5 min (bands at 5 k-points) and 2.8 min (bands at 6 k-points) on 16 vCPUs (AMD EPYC).", "PBEsol+U single point, 6 runs (18 atoms, 12 k-points, spin-polarised): 8 to 14 s each on 4 vCPUs (AMD EPYC), summing to 68 s.", "PBEsol+U search for the lowest filling of the orbitals (18 atoms, 12 k-points, spin-polarised, light settings): 2.9 min on 4 vCPUs (AMD EPYC).", "HSE06 single point with band energies (18 atoms, 75 k-points, bands at 6 k-points, spin-polarised): 15 min on 16 vCPUs (AMD EPYC).", "Together these used 5.7 vCPU-hours."]}}